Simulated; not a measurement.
{"formula": "NaAmPO4", "space_group": "P3m1", "property": "band gap", "method": {"name": "HSE06, without phonons or spin–orbit coupling", "program": "our DFT code", "known_error": "We have no test on such magnets, and in our tests on four magnetic dioxides of actinides HSE06 missed the measured gap by 0.3 eV on average."}, "notes": ["With americium this gap may depend on the code: in our one test, of its diiodide, VASP's was 0.4 eV narrower than our DFT code's.", "HSE06 with spin–orbit coupling isn't set up here for magnets.", "Spin–orbit coupling, which is left out, may change this gap.", "The remaining notes are on the crystal's structure and ground state.", "Nearly all the compounds of Am from which the hull is built are copies of like elements' compounds, so a missing competing phase is likelier than usual.", "A partly filled 5f shell has several states in r²SCAN, and a calculation can end in one that is up to 0.1 eV per atom above the lowest, with another gap and another ranking of the magnetic orders. In our tests against measurement, r²SCAN bound trivalent americium too weakly, by about 0.8 eV for each Am atom, and tetravalent by 0.4. So it can make americium divalent where it really isn't.", "The ground state's moments on americium are the spins alone, without the orbital moments that spin–orbit coupling brings. In trivalent americium, the usual kind, the orbital moment cancels the spin, so americium may really have no moment.", "r²SCAN puts the filled 5f levels of americium too high and the empty ones too low, so the real gap may be much wider than r²SCAN's, as it was by 1.5 to 2 eV in our tests of three dioxides.", "r²SCAN can choose the wrong magnetic order, or give one to a crystal that really has none."], "structure": {"cell": {"a": 5.487, "c": 6.984}, "sites": [["Na", "1a", 0, 0, 0], ["Na", "1b", "1/3", "2/3", 0.1726], ["Am", "1a", 0, 0, 0.4849], ["Am", "1c", "2/3", "1/3", 0.8484], ["P", "1b", "1/3", "2/3", 0.7045], ["P", "1c", "2/3", "1/3", 0.2834], ["O", "1b", "1/3", "2/3", 0.4875], ["O", "1c", "2/3", "1/3", 0.5025], ["O", "3d", 0.1813, 0.8187, 0.786], ["O", "3d", 0.8179, 0.1821, 0.2024]], "relaxed_in": "r²SCAN", "starting_structure": "a guess, made by putting other elements into another crystal's structure, with its cell estimated from like compounds, by learned potentials and a fit to DFT's volumes"}, "values": {"band_gap_eV": 1.68, "gap_type": "direct", "valence_top_at": "Γ", "conduction_bottom_at": "Γ", "least_direct_gap_eV": 1.68, "band_gap_with_spin_orbit_eV": null}, "ground_state": {"method": "r²SCAN", "program": "our DFT code", "energy_above_hull_meV_per_atom": 50, "band_gap_eV": 0.25, "band_gap_with_spin_orbit_eV": 0.0, "magnetic_order": "ferromagnetic"}, "notes_on_the_results": {"notes": ["Both edges belong to the majority spin.", "The valence bands are as high at L, to within 0.01 eV."]}, "run_times": {"this_property": ["Our DFT code, HSE06 single point with band energies (14 atoms, 36 k-points, bands at 3 k-points, spin-polarised): 48 s on 16 vCPUs (AMD EPYC).", "Our DFT code, PBEsol+U single point (14 atoms, 18 k-points, spin-polarised): 5 s on 4 vCPUs (AMD EPYC).", "Our DFT code, HSE06 single point (14 atoms, 36 k-points, spin-polarised): 38 s on 16 vCPUs (Intel Xeon).", "Together these used 23 vCPU-minutes."]}}